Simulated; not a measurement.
{"formula": "Nb3Te0.5Sb0.5", "space_group": "Pm-3n", "property": "random alloy", "of": {"alloy": "Nb3Te1-xSbx", "x": 0.5}, "method": {"name": "r²SCAN on a special quasirandom cell of 64 atoms, at 0 K and without the entropy of mixing", "program": "The DFT code, and icet 4.0 for the arrangement", "known_error": "We have no test on such alloys, and in our tests on eight alloys of two metals, the mixing energy missed the measured or fitted one by 17 meV per atom on average, and by 48 in Cu–Au."}, "notes": ["Neither end member was found to have moments, and the cell was calculated without spin.", "The distances are means over each shared site's 12 nearest atoms.", "The formation energy is relative to bcc Nb, rhombohedral Sb and trigonal Te."], "caution": "Some of these results are doubtful; see the notes after them.", "structure": {"cell": {"a": 5.272}, "sites": [["Nb", "6c", 0.25, 0, 0.5], [{"Te": 0.5, "Sb": 0.5}, "2a", 0, 0, 0]], "relaxed_in": "r²SCAN", "starting_structure": "one between the relaxed Nb3Te and Nb3Sb, both begun in the structure of Nb3Te, which is a measured one from the Crystallography Open Database"}, "values": {"mixing_energy_meV_per_atom": -10.6, "interaction_parameter_eV_per_shared_site": -0.169, "formation_energy_eV_per_atom": -0.308, "density_g_per_cm3": 9.14, "volume_Å3_per_atom": 18.32, "volume_above_vegards_law_percent": -0.2, "mean_nearest_neighbour_distances_Å": {"Nb–Te": 2.95, "Nb–Sb": 2.95}}, "ground_state": {"method": "r²SCAN", "program": "dft", "energy_above_hull_meV_per_atom": 4}, "notes_on_the_results": {"notes": ["Among measured and predicted phases the hull is of Nb3Sb (Pm-3n), Nb5Te4 (I4/m) and Nb, and lies 15 meV per atom below the end members in this structure, from which the mixing energy is taken.", "The mixing energy takes the end members on the cell's own k-points, and would be −10.8 meV per atom with them on their usual meshes. In our tests on small cells of metals, the k-points left errors of up to 4 meV per atom in the mixing energy.", "The structure is the supercell's average, in Nb3Te's symmetry, and the atoms lie up to 0.01 Å from its sites. A learned potential took the relaxation's first steps, and DFT finished it.", "Another structure of this formula, one built by analogy with a form of Nb₆SnSb, in space group Pm-3, lies 2 meV per atom below the crystal, which counts as a tie, and has nearly the same volume."]}, "run_times": {"this_property": ["The learned potential PET-MAD, first guess at the structure, which DFT may not use, 2 runs (8 atoms): 11 to 14 s each on 4 vCPUs (Intel Xeon).", "r²SCAN single point, 5 runs (8 atoms): from 5 s (686 k-points) to 8 s (256 k-points, spin-polarised, light settings) on 4 vCPUs (AMD EPYC), summing to 32 s.", "r²SCAN relaxation (8 atoms, 256 k-points, 4 steps): 5 s on 4 vCPUs (AMD EPYC).", "r²SCAN single point with band energies (8 atoms, 500 k-points, bands at 78 k-points): 9 s on 4 vCPUs (AMD EPYC).", "r²SCAN single point with density of states (8 atoms, 128 k-points, 1,024-point k-mesh for the density of states): 9 s on 4 vCPUs (AMD EPYC).", "r²SCAN+SOC single point with density of states (8 atoms, 128 k-points, 1,024-point k-mesh for the density of states): 8 s on 16 vCPUs (AMD EPYC).", "r²SCAN single point, 5 runs (8 atoms): from 6 s (256 k-points, spin-polarised, light settings) to 12 s (686 k-points) on 4 vCPUs (Intel Xeon), summing to 43 s.", "r²SCAN single point, 3 runs: from 30 s (8 atoms, 768 k-points) to 3.7 min (64 atoms, 96 k-points) on 16 vCPUs, summing to 4.8 min.", "r²SCAN relaxation (8 atoms, 256 k-points, 4 steps): 8 s on 4 vCPUs (Intel Xeon).", "r²SCAN relaxation (64 atoms, 45 k-points, 4 steps): 5.2 min on 16 vCPUs (Intel Xeon).", "r²SCAN single point with band energies, 2 runs (8 atoms, 500 k-points, bands at 68 k-points): 13 to 20 s each on 4 vCPUs (Intel Xeon).", "The learned potential PET-MAD, relaxations of the shaken end members, with the choice of their supercell (64 atoms): 40 s on 4 vCPUs (AMD EPYC).", "icet and the learned potential PET-MAD, search for a special quasirandom structure, and its relaxation to start DFT from (64 atoms): 33 s on 4 vCPUs (AMD EPYC).", "Together these used 3.0 vCPU-hours.", "Of these, the runs added for a random alloy's supercell (methods run: a learned potential, r²SCAN) used 2.9 vCPU-hours.", "A calculation may also rest on runs that weren't added for it.", "Its runs, timed or not, include those on its pure end members."]}}